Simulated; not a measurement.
{"formula": "Co3Mn2Cr3O16", "space_group": "Cm", "property": "effective masses", "method": {"name": "r²SCAN+U without spin–orbit coupling or phonons, as the bare bands' conductivity masses, averaged over each edge's carriers at 300 K", "program": "The DFT code and BoltzTraP2 26.3.1"}, "notes": ["A carrier's mass is the harmonic mean over directions.", "The distance to the next band is the least at one k-point, among the states within 0.1 eV of the edge.", "A density-of-states mass is that of one band with both spins which would hold as many carriers.", "The moments are held in their order, which a real crystal may have lost at 300 K. Another order, even of nearly the same energy, can halve or double a heavy mass.", "These masses can depend strongly on the U, and with the same U two codes differed by a quarter in one of our tests. Real carriers in such a crystal may hop as small polarons, which are left out.", "Coordinates of k are in the reciprocal axes of the conventional cell.", "The remaining notes are on the crystal's structure and ground state.", "In our tests on oxides, the gap in r²SCAN with a U missed measured ones by 0.5 eV on average, and was about as often too wide as too narrow.", "r²SCAN+U can choose the wrong magnetic order, or give one to a crystal that really has none."], "caution": "Some of these results are doubtful; see the notes after them.", "values": {"electron_mass_mₑ": 3.2, "electron_masses_by_direction_mₑ": {"along b": 2.7, "at 3° from the normal to the ab plane": 2.8, "at 3° from a": 4.8}, "electron_density_of_states_mass_mₑ": 1.8, "effective_density_of_conduction_states_at_300_K_per_cm3": 5.8e+19, "conduction_bottom_at": "zone-boundary point k = (0, 0, 0.5)", "distance_to_the_next_conduction_band_of_its_spin_eV": 0.07, "distance_to_the_conduction_bottom_of_the_other_spin_eV": 0.45, "hole_mass_mₑ": 2.9, "hole_masses_by_direction_mₑ": {"along a": 1.4, "along b": 3.1, "along c": 50}, "hole_density_of_states_mass_mₑ": 2.3, "effective_density_of_valence_states_at_300_K_per_cm3": 8.7e+19, "valence_top_at": "zone-boundary point k = (1, 0, 0)", "distance_to_the_next_valence_band_of_its_spin_eV": 0.22, "distance_to_the_valence_top_of_the_other_spin_eV": 0.62}, "structure": {"cell": {"a": 9.785, "b": 5.669, "c": 8.665, "beta": 89.92}, "sites": [["Co", "2a", 0, 0, 0], ["Co", "4b", 0.0853, 0.2526, 0.5039], ["Mn", "2a", 0.5057, 0, 0.2346], ["Mn", "2a", 0.84, 0, 0.7307], ["Cr", "2a", 0.3328, 0, 0.5122], ["Cr", "4b", 0.251, 0.248, 0.0103], ["O", "2a", 0.007, 0, 0.6119], ["O", "2a", 0.1656, 0, 0.896], ["O", "2a", 0.1654, 0, 0.3962], ["O", "2a", 0.3455, 0, 0.1052], ["O", "2a", 0.508, 0, 0.6145], ["O", "2a", 0.6515, 0, 0.3757], ["O", "2a", 0.6968, 0, 0.8747], ["O", "2a", 0.8432, 0, 0.1172], ["O", "4b", 0.0893, 0.2544, 0.1108], ["O", "4b", 0.2564, 0.2511, 0.6091], ["O", "4b", 0.4119, 0.2822, 0.8714], ["O", "4b", 0.4324, 0.218, 0.3745]], "relaxed_in": "r²SCAN+U (U = 2.3 eV on Co, 1.7 eV on Mn and 1 eV on Cr)", "starting_structure": "a calculated one from the Materials Project"}, "ground_state": {"method": "r²SCAN+U", "program": "dft", "energy_above_hull_meV_per_atom": 175, "magnetic_order": "ferromagnetic"}, "notes_on_the_results": {"notes": ["The gap of these bands, 0.51 eV, is well under HSE06's, 2.03, but HSE06 can overstate the gaps of such compounds, so either may be the nearer.", "The real crystal may be a metal, without these band edges."], "on_the_method": {"known_error": "We have no test on magnets or on bands as narrow as its electrons', whose masses depend strongly on the functional and the U, and whose real carriers often hop as small polarons."}}, "run_times": {"this_property": ["r²SCAN+U single point with band energies, 5 runs (24 atoms, 196 k-points, spin-polarised): from 68 s (bands at 72 k-points) to 2.7 min (bands at 320 k-points) on 16 vCPUs (AMD EPYC), summing to 10 min.", "BoltzTraP2, band interpolation and Boltzmann transport (24 atoms, 10 bands, 515 irreducible k-points): 7 s on 4 vCPUs (AMD EPYC).", "Together these used 2.8 vCPU-hours."]}}